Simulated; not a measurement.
{"formula": "Pd8GeSb2", "space_group": "C2/m", "property": "relaxed structure and formation energy", "method": {"name": "r²SCAN", "program": "dft", "known_error": "On alloys and other crystals with few anions or none in our tests, it missed measured formation enthalpies by 0.05 eV per atom and volumes by 1.5% on average. Its competing phases and elements may have used any of our builds. Put on one zero, their energies agreed within 0.13 meV per atom in nine of ten, but about one magnetic run in fifty ended in another state."}, "notes": ["A learned potential took the relaxation's first steps, and DFT finished it. No distortion of lower symmetry was looked for, except any that an order of spins or orbitals brings, so the crystal may be unstable against one.", "The values with spin–orbit coupling rest on a further run, with no atom moved. All the others leave it out.", "The hull is built from a list of measured and predicted phases of these elements, in the same method. Most of those were relaxed by a learned potential and then loosely by DFT, which in a few left the potential's cell as it was.", "In our tests the cohesive energies of 22 transition metals missed by 0.4 eV per atom on average, and a compound carries its elements' errors in proportion.", "The states at the Fermi level are averaged over about 0.1 eV.", "A label such as Pd1 counts that element's sites, in the structure's order.", "The formation energy is relative to fcc Pd (ferromagnetic in r²SCAN, unlike the real metal; the moments lower that metal by about 10 meV per Pd atom), diamond Ge and rhombohedral Sb.", "Our list of phases has no other structure of this formula, so none was compared."], "values": {"formation_energy_eV_per_atom": -0.425, "energy_above_hull_meV_per_atom": 31, "cohesive_energy_eV_per_atom": 4.22, "band_gap_eV": 0.0, "states_at_fermi_level_per_eV_per_atom": 0.36, "unenhanced_sommerfeld_coefficient_mJ_per_K2_per_mol_of_atoms": 0.85, "density_g_per_cm3": 10.76, "volume_Å3_per_atom": 16.39, "magnetic_order": "none", "formation_energy_with_spin_orbit_eV_per_atom": -0.417, "band_gap_with_spin_orbit_eV": 0.0, "states_at_fermi_level_with_spin_orbit_per_eV_per_atom": 0.36, "dimensions_of_bonding": 3, "is_polar": false, "nearest_neighbours_Å": {"Pd–Ge": 2.52, "Pd–Sb": 2.62}, "neighbours": {"Pd1": "1 Ge at 2.52 Å, 2 Sb at 2.66 Å and 7 Pd at 2.76 to 3.04 Å", "Pd2": "1 Ge at 2.53 Å, 3 Sb (1 at 2.64 and 2 at 2.77 Å) and 8 Pd at 2.84 to 3.15 Å", "Pd3": "3 Sb (1 at 2.63 and 2 at 2.81 Å) and 8 Pd at 2.89 to 3.02 Å", "Pd4": "2 Ge at 2.56 Å, 1 Sb at 2.62 Å and 7 Pd at 2.76 to 3.00 Å", "Ge": "8 Pd (2 at 2.52, 2 at 2.53 and 4 at 2.56 Å) [distorted cube]", "Sb": "9 Pd at 2.62 to 2.81 Å"}, "lowest_mixture_of_other_formulas": [{"formula": "Pd20Sb7", "space_group": "R-3", "share_of_atoms": 0.701, "formation_energy_eV_per_atom": -0.439, "structure_is_from": "the Materials Project"}, {"formula": "Pd21Ge8", "space_group": "I4_1/a", "share_of_atoms": 0.151, "formation_energy_eV_per_atom": -0.468, "structure_is_from": "the Materials Project"}, {"formula": "Pd2Ge", "space_group": "P-62m", "share_of_atoms": 0.148, "formation_energy_eV_per_atom": -0.522, "structure_is_from": "the Materials Project"}], "energy_above_that_mixture_meV_per_atom": 31}, "structure": {"cell": {"a": 14.406, "b": 4.286, "c": 6.312, "beta": 112.32}, "sites": [["Pd", "4i", 0.09, 0, 0.4298], ["Pd", "4i", 0.1636, 0, 0.9395], ["Pd", "4i", 0.3104, 0, 0.7307], ["Pd", "4i", 0.4758, 0, 0.1957], ["Ge", "2a", 0, 0, 0], ["Sb", "4i", 0.3236, 0, 0.3257]], "relaxed_in": "r²SCAN", "before_relaxation": {"source": "a calculated one from the Alexandria database", "space_group": "C2/m", "cell": {"a": 14.419, "b": 4.317, "c": 6.424, "beta": 112.74}, "sites": [["Pd", "4i", 0.0902, 0, 0.4307], ["Pd", "4i", 0.1647, 0, 0.9377], ["Pd", "4i", 0.3114, 0, 0.7317], ["Pd", "4i", 0.4749, 0, 0.1942], ["Ge", "2a", 0, 0, 0], ["Sb", "4i", 0.3231, 0, 0.3282]]}}, "notes_on_the_results": {"notes": ["No lower state came from starting with parallel spins."]}, "run_times": {"relaxation_and_ground_state": ["The learned potential PET-MAD, first guess at the structure, which DFT may not use (11 atoms): 18 s on 4 vCPUs (AMD EPYC).", "r²SCAN single point, 2 runs (11 atoms): 15 s (200 k-points, light settings) and 18 s (60 k-points, spin-polarised) on 4 vCPUs (AMD EPYC).", "r²SCAN single point, 3 runs (11 atoms): from 8 s (200 k-points, spin-polarised, light settings) to 11 s (512 k-points) on 16 vCPUs (AMD EPYC), summing to 28 s.", "r²SCAN relaxation, 2 runs (11 atoms): 18 s (243 k-points, 7 steps) and 37 s (512 k-points, 6 steps) on 16 vCPUs (AMD EPYC).", "r²SCAN single point with band energies (11 atoms, 243 k-points, bands at 338 k-points): 18 s on 16 vCPUs (AMD EPYC).", "r²SCAN single point with density of states (11 atoms, 135 k-points, 1,080-point k-mesh for the density of states): 11 s on 16 vCPUs (AMD EPYC).", "r²SCAN+SOC single point with density of states (11 atoms, 135 k-points, 1,080-point k-mesh for the density of states): 58 s on 16 vCPUs (AMD EPYC).", "Together these used 49 vCPU-minutes."]}}